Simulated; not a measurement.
{"formula": "Ti2Ni9Pd", "space_group": "P4/mmm", "property": "plasma frequency and Fermi velocity", "method": {"name": "r²SCAN", "program": "The DFT code and BoltzTraP2 26.3.1", "known_error": "In our tests on 28 metals, its plasma frequencies missed the measured ones by 13% in the median and were mostly too high, most of all in the magnets Fe and FeSn, at 1.7 and 2.6 times the measured."}, "notes": ["BoltzTraP2 interpolated the bands from 945 irreducible k-points. The sums over the Fermi surface are at 300 K, without spin–orbit coupling. The plasma frequency is Drude's, unscreened. All electrons are taken to have one mean free path λ, which isn't calculated. Correlations that make electrons heavier are left out.", "These are the figures of the magnetic order that is given, and can change much with that order.", "The remaining notes are on the crystal's structure and ground state.", "r²SCAN can give a metal moments that are too large, or that the real one lacks, and can choose the wrong order."], "caution": "The crystal's structure or ground state is in some doubt; see the notes after the results.", "structure": {"cell": {"a": 3.583, "c": 10.754}, "sites": [["Ti", "2g", 0, 0, 0.3323], ["Ni", "1c", 0.5, 0.5, 0], ["Ni", "2e", 0, 0.5, 0.5], ["Ni", "2h", 0.5, 0.5, 0.3364], ["Ni", "4i", 0, 0.5, 0.1713], ["Pd", "1a", 0, 0, 0]], "relaxed_in": "r²SCAN", "starting_structure": "a calculated one from the Alexandria database"}, "values": {"plasma_frequency_eV": 3.34, "rms_fermi_velocity_1e5_m_per_s": 2.38, "resistivity_times_mean_free_path_1e-16_ohm_m2": 13.6, "lowest_plasma_frequency_eV": 1.94, "highest_plasma_frequency_eV": 3.86, "resistivity_times_mean_free_path_along_best_axis_1e-16_ohm_m2": 10.4, "resistivity_times_mean_free_path_along_worst_axis_1e-16_ohm_m2": 35.6, "spin_polarisation_of_current_percent": 22}, "ground_state": {"method": "r²SCAN", "program": "dft", "energy_above_hull_meV_per_atom": 69, "magnetic_order": "ferromagnetic", "kind_of_order_is_decided_in_this_method": false}, "notes_on_the_results": {"notes": ["The plasma frequency is 3.86 eV in the ab plane and 1.94 along c, with a root mean square of 3.34.", "The resistivity times λ is 10.4 × 10⁻¹⁶ Ω m² in the ab plane and 35.6 along c, with a harmonic mean of 13.6.", "The mean plasma frequency is 2.62 eV for the majority spin and 2.08 eV for the minority spin, which add in squares. In these sums the two spins have 0.15 and 0.72 states per eV and atom, with root-mean-square velocities of 4.44 and 1.63 × 10⁵ m/s. With one relaxation time, the current's spin polarisation is 22%, in favour of the majority spin.", "The remaining notes are on the crystal's structure and ground state.", "The magnetic order is undecided, since the lowest states are too close to rank with confidence."]}, "run_times": {"this_property": ["r²SCAN single point with band energies, 9 runs (12 atoms, 800 k-points, spin-polarised): from 26 s (bands at 60 k-points) to 95 s (bands at 320 k-points) on 16 vCPUs (Intel Xeon), summing to 7.6 min.", "BoltzTraP2, band interpolation and Boltzmann transport, 4 runs (12 atoms): from 9 s (22 bands, 60 irreducible k-points) to 13 s (24 bands, 945 irreducible k-points) on 4 vCPUs (AMD EPYC), summing to 43 s.", "Together these used 2.1 vCPU-hours."]}}